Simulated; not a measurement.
{"formula": "KAlSi3O8", "space_group": "P-1", "property": "infrared spectrum", "method": {"name": "r²SCAN, from the harmonic vibrations at Γ and the Born charges", "program": "dft", "known_error": "In our tests of r²SCAN on 200 measured infrared and Raman lines of 41 crystals, half of the frequencies were within 1.6% and nine in ten within 7%, soft ones worst, but no intensity was compared with a measurement."}, "notes": ["By symmetry, the optical modes are 39Ag, seen in Raman spectra alone; and 36Au, seen in infrared spectra alone.", "Only a few kinds of bond are examined in naming a mode's motion, so it may also stretch others.", "The lines are at their harmonic, transverse frequencies. Stability away from Γ wasn't calculated. Intensities are areas, averaged over directions and for a mole of the formula as it's written. A relative one has the largest as 100, and is null where symmetry forbids the line. Only the main shares of the kinetic energy are given.", "The remaining notes are on the crystal's structure and ground state.", "The gap in r²SCAN is typically 20 to 30% too narrow, by our tests."], "caution": "Some of these results are doubtful; see the notes after them.", "structure": {"cell": {"a": 7.244, "b": 7.635, "c": 7.938, "alpha": 113.02, "beta": 104.31, "gamma": 103.66}, "sites": [["K", "2i", 0.135, 0.2891, 0.2728], ["Al", "2i", 0.2171, 0.823, 0.1981], ["Si", "2i", 0.2325, 0.1901, 0.8303], ["Si", "2i", 0.3398, 0.5905, 0.8313], ["Si", "2i", 0.3507, 0.8196, 0.5912], ["O", "2i", 0.0174, 0.144, 0.8558], ["O", "2i", 0.2204, 0.6742, 0.9687], ["O", "2i", 0.241, 0.9744, 0.6901], ["O", "2i", 0.2511, 0.715, 0.3547], ["O", "2i", 0.2703, 0.3421, 0.7342], ["O", "2i", 0.2848, 0.6292, 0.6407], ["O", "2i", 0.4048, 0.069, 0.314], ["O", "2i", 0.4119, 0.3016, 0.0508]], "relaxed_in": "r²SCAN", "starting_structure": "a calculated one from the Materials Project"}, "values": {"infrared_active_lines": 36, "strongest_line_cm-1": 1041, "its_intensity_km_per_mol": 1800, "total_intensity_km_per_mol": 8790, "highest_polar_longitudinal_frequency_cm-1": 1206, "lines": [{"frequency_cm-1": 63, "symmetry": "Ag", "relative_intensity": null, "raman_active": true, "kinetic_energy": "O 68%, Si 22%"}, {"frequency_cm-1": 77, "symmetry": "Ag", "relative_intensity": null, "raman_active": true, "kinetic_energy": "O 59%, K 28%"}, {"frequency_cm-1": 81, "symmetry": "Au", "relative_intensity": 0, "raman_active": false, "kinetic_energy": "O 90%"}, {"frequency_cm-1": 89, "symmetry": "Au", "relative_intensity": 2, "raman_active": false, "kinetic_energy": "K 78%"}, {"frequency_cm-1": 91, "symmetry": "Ag", "relative_intensity": null, "raman_active": true, "kinetic_energy": "K 74%, O 21%"}, {"frequency_cm-1": 100, "symmetry": "Ag", "relative_intensity": null, "raman_active": true, "kinetic_energy": "K 75%, O 22%"}, {"frequency_cm-1": 105, "symmetry": "Ag", "relative_intensity": null, "raman_active": true, "kinetic_energy": "O 75%, Si 15%"}, {"frequency_cm-1": 109, "symmetry": "Au", "relative_intensity": 2, "raman_active": false, "kinetic_energy": "K 73%, O 20%"}, {"frequency_cm-1": 128, "symmetry": "Ag", "relative_intensity": null, "raman_active": true, "kinetic_energy": "O 55%, K 26%"}, {"frequency_cm-1": 136, "symmetry": "Au", "relative_intensity": 2, "raman_active": false, "kinetic_energy": "O 60%, K 29%"}, {"frequency_cm-1": 140, "symmetry": "Ag", "relative_intensity": null, "raman_active": true, "kinetic_energy": "O 45%, K 41%"}, {"frequency_cm-1": 145, "symmetry": "Au", "relative_intensity": 2, "raman_active": false, "kinetic_energy": "K 63%, O 27%"}, {"frequency_cm-1": 147, "symmetry": "Ag", "relative_intensity": null, "raman_active": true, "kinetic_energy": "O 78%, Si 16%"}, {"frequency_cm-1": 156, "symmetry": "Au", "relative_intensity": 0, "raman_active": false, "kinetic_energy": "O 73%, Si 15%"}, {"frequency_cm-1": 158, "symmetry": "Ag", "relative_intensity": null, "raman_active": true, "kinetic_energy": "O 45%, K 33%, Si 16%"}, {"frequency_cm-1": 180, "symmetry": "Ag", "relative_intensity": null, "raman_active": true, "kinetic_energy": "O 57%, Si 32%"}, {"frequency_cm-1": 199, "symmetry": "Ag", "relative_intensity": null, "raman_active": true, "kinetic_energy": "O 60%, Si 29%"}, {"frequency_cm-1": 223, "symmetry": "Au", "relative_intensity": 0, "raman_active": false, "kinetic_energy": "O 86%"}, {"frequency_cm-1": 232, "symmetry": "Au", "relative_intensity": 0, "raman_active": false, "kinetic_energy": "O 73%, Si 17%"}, {"frequency_cm-1": 244, "symmetry": "Au", "relative_intensity": 0, "raman_active": false, "kinetic_energy": "O 94%"}, {"frequency_cm-1": 255, "symmetry": "Ag", "relative_intensity": null, "raman_active": true, "kinetic_energy": "O 64%, Si 24%"}, {"frequency_cm-1": 264, "symmetry": "Ag", "relative_intensity": null, "raman_active": true, "kinetic_energy": "O 75%, Si 18%"}, {"frequency_cm-1": 279, "symmetry": "Au", "relative_intensity": 0, "raman_active": false, "kinetic_energy": "O 83%"}, {"frequency_cm-1": 282, "symmetry": "Ag", "relative_intensity": null, "raman_active": true, "kinetic_energy": "O 72%, Si 19%"}, {"frequency_cm-1": 298, "symmetry": "Ag", "relative_intensity": null, "raman_active": true, "kinetic_energy": "O 92%"}, {"frequency_cm-1": 299, "symmetry": "Au", "relative_intensity": 0, "raman_active": false, "kinetic_energy": "O 94%"}, {"frequency_cm-1": 325, "symmetry": "Au", "relative_intensity": 6, "raman_active": false, "kinetic_energy": "O 54%, Si 31%, Al 15%"}, {"frequency_cm-1": 329, "symmetry": "Ag", "relative_intensity": null, "raman_active": true, "kinetic_energy": "O 68%, Al 18%"}, {"frequency_cm-1": 341, "symmetry": "Au", "relative_intensity": 2, "raman_active": false, "kinetic_energy": "O 92%"}, {"frequency_cm-1": 354, "symmetry": "Ag", "relative_intensity": null, "raman_active": true, "kinetic_energy": "O 80%"}, {"frequency_cm-1": 361, "symmetry": "Au", "relative_intensity": 17, "raman_active": false, "kinetic_energy": "O 57%, Al 26%, Si 17%"}, {"frequency_cm-1": 369, "symmetry": "Ag", "relative_intensity": null, "raman_active": true, "kinetic_energy": "O 85%"}, {"frequency_cm-1": 381, "symmetry": "Au", "relative_intensity": 4, "raman_active": false, "kinetic_energy": "O 73%, Si 17%"}, {"frequency_cm-1": 399, "symmetry": "Au", "relative_intensity": 1, "raman_active": false, "kinetic_energy": "O 81%, Si 16%"}, {"frequency_cm-1": 401, "symmetry": "Ag", "relative_intensity": null, "raman_active": true, "kinetic_energy": "O 66%, Si 25%"}, {"frequency_cm-1": 409, "symmetry": "Ag", "relative_intensity": null, "raman_active": true, "kinetic_energy": "O 55%, Si 35%"}, {"frequency_cm-1": 410, "symmetry": "Au", "relative_intensity": 8, "raman_active": false, "kinetic_energy": "O 66%, Si 21%"}, {"frequency_cm-1": 416, "symmetry": "Au", "relative_intensity": 24, "raman_active": false, "kinetic_energy": "O 58%, Si 40%"}, {"frequency_cm-1": 443, "symmetry": "Au", "relative_intensity": 7, "raman_active": false, "kinetic_energy": "O 82%, Si 16%"}, {"frequency_cm-1": 450, "symmetry": "Ag", "relative_intensity": null, "raman_active": true, "kinetic_energy": "O 77%, Si 17%"}, {"frequency_cm-1": 460, "symmetry": "Au", "relative_intensity": 3, "raman_active": false, "kinetic_energy": "O 92%"}, {"frequency_cm-1": 471, "symmetry": "Ag", "relative_intensity": null, "raman_active": true, "kinetic_energy": "O 86%"}, {"frequency_cm-1": 479, "symmetry": "Ag", "relative_intensity": null, "raman_active": true, "kinetic_energy": "O 79%, Si 19%"}, {"frequency_cm-1": 509, "symmetry": "Ag", "relative_intensity": null, "raman_active": true, "kinetic_energy": "O 92%"}, {"frequency_cm-1": 533, "symmetry": "Au", "relative_intensity": 5, "raman_active": false, "kinetic_energy": "O 64%, Si 31%"}, {"frequency_cm-1": 563, "symmetry": "Au", "relative_intensity": 32, "raman_active": false, "kinetic_energy": "O 53%, Si 24%, Al 23%"}, {"frequency_cm-1": 582, "symmetry": "Ag", "relative_intensity": null, "raman_active": true, "kinetic_energy": "O 43%, Si 36%, Al 21%"}, {"frequency_cm-1": 604, "symmetry": "Au", "relative_intensity": 4, "raman_active": false, "kinetic_energy": "Al 38%, Si 37%, O 26%"}, {"frequency_cm-1": 628, "symmetry": "Ag", "relative_intensity": null, "raman_active": true, "kinetic_energy": "Si 37%, Al 33%, O 31%"}, {"frequency_cm-1": 645, "symmetry": "Au", "relative_intensity": 5, "raman_active": false, "kinetic_energy": "Si 49%, O 41%"}, {"frequency_cm-1": 649, "symmetry": "Ag", "relative_intensity": null, "raman_active": true, "kinetic_energy": "Si 49%, O 34%, Al 17%"}, {"frequency_cm-1": 714, "symmetry": "Ag", "relative_intensity": null, "raman_active": true, "kinetic_energy": "Al 40%, O 30%, Si 30%"}, {"frequency_cm-1": 720, "symmetry": "Au", "relative_intensity": 3, "raman_active": false, "kinetic_energy": "Si 42%, Al 30%, O 28%"}, {"frequency_cm-1": 727, "symmetry": "Au", "relative_intensity": 11, "raman_active": false, "kinetic_energy": "Si 51%, Al 25%, O 24%"}, {"frequency_cm-1": 748, "symmetry": "Ag", "relative_intensity": null, "raman_active": true, "kinetic_energy": "Si 60%, O 29%"}, {"frequency_cm-1": 766, "symmetry": "Ag", "relative_intensity": null, "raman_active": true, "kinetic_energy": "Si 62%, O 23%"}, {"frequency_cm-1": 767, "symmetry": "Au", "relative_intensity": 8, "raman_active": false, "kinetic_energy": "Si 71%, O 24%", "motion": "stretches Si–O"}, {"frequency_cm-1": 778, "symmetry": "Au", "relative_intensity": 3, "raman_active": false, "kinetic_energy": "Si 63%, O 29%"}, {"frequency_cm-1": 812, "symmetry": "Ag", "relative_intensity": null, "raman_active": true, "kinetic_energy": "Si 70%, O 27%", "motion": "stretches Si–O"}, {"frequency_cm-1": 996, "symmetry": "Au", "relative_intensity": 97, "raman_active": false, "kinetic_energy": "O 74%, Si 24%", "motion": "stretches Si–O"}, {"frequency_cm-1": 1000, "symmetry": "Ag", "relative_intensity": null, "raman_active": true, "kinetic_energy": "O 73%, Si 26%", "motion": "stretches Si–O"}, {"frequency_cm-1": 1011, "symmetry": "Ag", "relative_intensity": null, "raman_active": true, "kinetic_energy": "O 76%, Si 23%", "motion": "stretches Si–O"}, {"frequency_cm-1": 1019, "symmetry": "Au", "relative_intensity": 62, "raman_active": false, "kinetic_energy": "O 77%, Si 21%", "motion": "stretches Si–O"}, {"frequency_cm-1": 1036, "symmetry": "Ag", "relative_intensity": null, "raman_active": true, "kinetic_energy": "O 78%, Si 21%", "motion": "stretches Si–O"}, {"frequency_cm-1": 1041, "symmetry": "Au", "relative_intensity": 100, "raman_active": false, "kinetic_energy": "O 69%, Si 30%", "motion": "stretches Si–O"}, {"frequency_cm-1": 1044, "symmetry": "Ag", "relative_intensity": null, "raman_active": true, "kinetic_energy": "O 67%, Si 32%", "motion": "stretches Si–O"}, {"frequency_cm-1": 1057, "symmetry": "Ag", "relative_intensity": null, "raman_active": true, "kinetic_energy": "O 72%, Si 26%", "motion": "stretches Si–O"}, {"frequency_cm-1": 1059, "symmetry": "Au", "relative_intensity": 12, "raman_active": false, "kinetic_energy": "O 69%, Si 29%", "motion": "stretches Si–O"}, {"frequency_cm-1": 1101, "symmetry": "Au", "relative_intensity": 12, "raman_active": false, "kinetic_energy": "O 79%, Si 19%", "motion": "stretches Si–O"}, {"frequency_cm-1": 1103, "symmetry": "Ag", "relative_intensity": null, "raman_active": true, "kinetic_energy": "O 84%, Si 16%", "motion": "stretches Si–O"}, {"frequency_cm-1": 1114, "symmetry": "Au", "relative_intensity": 31, "raman_active": false, "kinetic_energy": "O 79%, Si 19%", "motion": "stretches Si–O"}, {"frequency_cm-1": 1128, "symmetry": "Ag", "relative_intensity": null, "raman_active": true, "kinetic_energy": "O 78%, Si 22%", "motion": "stretches Si–O"}, {"frequency_cm-1": 1134, "symmetry": "Au", "relative_intensity": 5, "raman_active": false, "kinetic_energy": "O 71%, Si 28%", "motion": "stretches Si–O"}, {"frequency_cm-1": 1140, "symmetry": "Au", "relative_intensity": 18, "raman_active": false, "kinetic_energy": "O 83%, Si 16%", "motion": "stretches Si–O"}, {"frequency_cm-1": 1145, "symmetry": "Ag", "relative_intensity": null, "raman_active": true, "kinetic_energy": "O 79%, Si 19%", "motion": "stretches Si–O"}]}, "ground_state": {"method": "r²SCAN", "program": "dft", "energy_above_hull_meV_per_atom": 0, "magnetic_order": "none"}, "notes_on_the_results": {"notes": ["The second strongest line, at 996 cm⁻¹, is 97% as strong as the strongest, so a small error could make them change places.", "The Born charges, as means over directions and each element's atoms, are 1.21 for K, 2.67 for Al, 3.16 for Si and −1.67 for O. A line's dipole needn't follow from the mean Born charges, since their principal values run from −2.95 to −1.02 for O."]}, "run_times": {"this_property": ["r²SCAN DFPT Γ-point phonons, permittivity and Born charges with their ground state (26 atoms, 36 k-points, further k-points of its own for the field's response): 65 s on 16 vCPUs (AMD EPYC)."]}}